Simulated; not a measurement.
{"formula": "MnNi3Al4", "space_group": "Pmmm", "property": "electric field gradients and quadrupole couplings", "method": {"name": "r²SCAN", "program": "our DFT code", "known_error": "In our tests on 74 crystals, none a known magnet or with a U, 83 quadrupole couplings lay typically 10% from the measured ones, but small ones can be far off, and in four salts with nearly degenerate d orbitals Fe's Mössbauer splittings were mostly 1.6 to 3 times too large."}, "notes": ["The gradients are for atoms at rest. Vzz is the tensor's principal value of largest size. A coupling is the size of eQVzz/h, for the isotope's tabulated quadrupole moment Q (Stone, IAEA, INDC(NDS)-0833, 2021). A site's number counts its element's sites in the structure's order.", "The remaining notes are on the crystal's structure and ground state.", "A non-collinear magnetic order, of which none was calculated, may be lower.", "r²SCAN can give a metal moments that are too large, or that the real one lacks, and can choose the wrong order."], "caution": "Some of these results are doubtful; see the notes after them.", "values": {"sites": {"Mn": {"Vzz_1e21_V_per_m2": 2.05, "asymmetry": 0.9, "isotope": "55Mn", "quadrupole_coupling_size_MHz": 16.4, "highest_NQR_line_MHz": 4.4}, "Ni1": {"Vzz_1e21_V_per_m2": null}, "Ni2": {"Vzz_1e21_V_per_m2": -0.41, "asymmetry": 0.45, "isotope": "61Ni", "quadrupole_coupling_size_MHz": 1.59, "highest_NQR_line_MHz": 0.822}, "Al1": {"Vzz_1e21_V_per_m2": -1.66, "asymmetry": 0.38, "isotope": "27Al", "quadrupole_coupling_size_MHz": 5.88, "highest_NQR_line_MHz": 1.72}, "Al2": {"Vzz_1e21_V_per_m2": -0.2, "asymmetry": 0.33, "Vzz_axis": "at 34° to its shortest bond (to Ni)", "isotope": "27Al", "quadrupole_coupling_size_MHz": 0.725, "highest_NQR_line_MHz": 0.213}, "Al3": {"Vzz_1e21_V_per_m2": -0.82, "asymmetry": 0.33, "isotope": "27Al", "quadrupole_coupling_size_MHz": 2.91, "highest_NQR_line_MHz": 0.855}}}, "structure": {"cell": {"a": 2.839, "b": 4.139, "c": 8.279}, "sites": [["Mn", "1a", 0, 0, 0], ["Ni", "1c", 0, 0, 0.5], ["Ni", "2r", 0, 0.5, 0.2489], ["Al", "1f", 0.5, 0.5, 0], ["Al", "1h", 0.5, 0.5, 0.5], ["Al", "2s", 0.5, 0, 0.2589]], "relaxed_in": "r²SCAN", "starting_structure": "a calculated one from the Alexandria database"}, "ground_state": {"method": "r²SCAN", "program": "our DFT code", "energy_above_hull_meV_per_atom": 46, "magnetic_order": "antiferromagnetic"}, "notes_on_the_results": {"notes": ["In 10²¹ V/m², Vzz comes out as −0.25 (asymmetry 0.68) at Ni1. That isn't given as a value, since it changes much with the k-points.", "At Al2, a coarser mesh of k-points changes the gradient by 17%.", "By Löwdin's projections, Al1's p orbital along the axis of Vzz holds 0.87 electrons, and the two across it 0.81 each on average; Al2's p orbital along the axis of Vzz holds 0.84 electrons, and the two across it 0.82 each on average; Al3's p orbital along the axis of Vzz holds 0.85 electrons, and the two across it 0.82 each on average. These counts move charge from anions to cations, so they compare only between sites with like neighbours, and to about 0.03 electron. In our tests an imbalance of under 0.2 electron followed the gradient poorly.", "The gradient at Ni2 is less sure than the known error says. In our repeats of gradients over 0.3 × 10²¹ V/m² that passed our other checks, our DFT code's and VASP's sizes differed by over a quarter at 17 of 48 sites of Ni and 12 of 44 of Ir, against 4% of all others.", "At Mn and Ni2, a coarser mesh of k-points may change the gradient by up to a quarter, or by 0.04 × 10²¹ V/m² where it is small.", "The gradients are those of the magnetic state, whose order, uneven filling of the orbitals or slight distortion can give a site a gradient or an asymmetry that the structure's symmetry forbids. Where it makes a site's atoms differ, the largest is given. Vzz runs from −1.66 to +0.52 at Al1, from −0.20 to −0.11 at Al2 and from −0.82 to +0.33 at Al3. An NQR line leaves out the hyperfine field of that order, which would split it.", "Where the asymmetry is near 1, Vzz's sign and axis say little.", "The remaining notes are on the crystal's structure and ground state.", "Another structure of this formula, one built by analogy with a form of MnFe₃Al₄, in space group P4/mmm, lies 39 meV per atom below the crystal.", "In its magnetic order, a distortion shifts atoms by up to 0.05 Å, which is averaged out in the structure that is given."]}, "run_times": {"this_property": ["Our DFT code, r²SCAN single point with electric field gradients, 2 runs (32 atoms, spin-polarised): 52 s (144 k-points) and 69 s (270 k-points) on 16 vCPUs (Intel Xeon).", "Our DFT code, r²SCAN single point (32 atoms, 288 k-points, spin-polarised): 2.1 min on 16 vCPUs (Intel Xeon).", "Together these used 66 vCPU-minutes."]}}